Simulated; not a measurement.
{"title": "On InF₃(01-12), one In atom takes 3 OH in exchange for the surface's halide", "sort": "ligand exchange", "process": "A model of a step in thermal atomic layer etching. Materials and reagents are varied systematically, so this pair needn't be a known or workable etch.", "surface": "InF₃(01-12). The reacting atom is one of the top In atoms, chosen for its low coordination. It starts with 6 F as neighbours, of which no F is terminal.", "notation": "Each energy is that of its equation's right side less the left, so it's negative where energy is released. What isn't in square brackets is a gas.", "series": [{"series": "On fluorides and fluorinated surfaces, a metal atom takes 3 OH in exchange for the surface's halide", "what_changes": "the surface", "here": "InF₃(01-12)"}, {"series": "On InF₃(01-12), one In atom takes 3 of an anionic ligand in exchange for the surface's halide", "what_changes": "the ligand", "here": "OH"}, {"series": "On InF₃(01-12), one In atom takes one OH after another", "what_changes": "their number", "here": 3}, {"series": "On fluorides and fluorinated surfaces, a metal atom takes as many OH as its valence", "what_changes": "the surface", "here": "InF₃(01-12)"}], "method": {"slab": "The slab was cut from the crystal, at r²SCAN+rVV10's lattice, as a stoichiometric and nonpolar one whose ending the learned potential PET-MAD chose. Both its sides were relaxed in r²SCAN+rVV10 before its lowest atoms were held. As it relaxed, the face rebuilt itself, so that its top octahedra share edges in pairs, and none has a terminal F. For this record DFT relaxed all but the 24 held atoms of the slab's 96 (In₂₄F₇₂), in a periodic cell of 11.46 by 11.74 Å at 61° (1.17 nm²) that is 30 Å high.", "dft": "Plane-wave PAW DFT in our DFT code, with a cutoff of 570 eV (around which the plane waves fade out), the Γ point alone, Gaussian smearing of 0.02 eV and a dipole correction. Each gas is one molecule in a box, at the same cutoff. Structures were converged on r²SCAN+rVV10's own forces, to 0.03 eV/Å unless a doubt says otherwise, by our optimiser, in which a learned potential only chooses the next point. Each energy is then a single point with a search for lower electronic states, magnetic ones included. The values in HSE06-D3(BJ), rev-vdW-DF2, RPBE and ωB97M-V are such single points on r²SCAN+rVV10's structures, and not those methods' own minima or saddles. RPBE has no dispersion term, so can put a state that dispersion binds, as it does a large adsorbed molecule, far too high.", "search": "Each changed surface was searched with the potential PET-MAD-S 1.6, learned from r²SCAN without spin, with D3(BJ) added, in 432 to 480 relaxations from random starts, short hot dynamics, ligands placed anew and hops of anions. Only forms in which every ligand is whole and bonded to the reacting atom, and no other metal atom has moved by over 1.6 Å, were counted. Those counts include a deeper search, from new starts and with more moves of anions, for the surface with 2 OH on its In atom and 2 F fewer, the surface with 3 OH on its In atom and 3 F fewer and the surface without its In atom and 3 F. The vacancy was also searched without the limit on moves, which found nothing over 0.1 eV below the given form. More starts were then made from these states' forms and their relatives' (with other ligands, or more or fewer, on this slab or a like one), and most were first relaxed and ranked with a second learned potential. Such a start led DFT to the given form of [the surface without its In atom and 3 F]. This record's counts and times leave out that ranking, and the starts that weren't kept. Molecules' shapes and spins were searched with the learned potential OrbMol-v2. DFT relaxed the lowest one or few of each, and its own lowest is given. A lower form may exist.", "crystal": "The bulk crystal is InF₃ in the space group R-3c, relaxed in r²SCAN+rVV10, with a 5×5×5 mesh of k-points."}, "known_errors": ["This sort missed our check against the temperatures at which chlorosilanes and TiCl₄ begin to etch fluoride powders, which tests only an order. Over 17 cases, the energy of an atom's whole removal from one flat face in r²SCAN+rVV10 put 28 of 38 like pairs (74%) in the measured order, where the mark was 75% and chance gives 50%. Those cases rest on seven slabs, and no other ligand or sort of surface was tested.", "A search with twice the effort and another seed led DFT to a form of one of the changed surfaces over 0.1 eV lower in 11 of 46 repeated cases (by up to 1.33 eV). Those repeats were made without any deeper search. On halides, slabs with 1.5 to 2.1 times the atoms changed 12 cases' energies by 0.076 eV on average (2.1% of their mean size), and by at most 0.22. VASP, on the same structures and where it found the same total moments, changed 26 cases' energies by 0.035 eV on average (1.3% of their mean size), and by at most 0.18. A finer k-mesh changed 24 cases' energies by 0.007 eV on average (0.2% of their mean size), and by at most 0.08.", "With two or more ligands on the atom, one search alone can miss a far lower form. ", "Molecules and crystals passed our check of the changes between like cases, against measured or tabulated enthalpies, which include the vibrations that these energies lack. r²SCAN+rVV10's mean errors, with their shares of the enthalpies' mean size, were 0.17 eV (5%) for 19 sublimations of halides, 0.10 eV (9%) for 13 gaseous dimers and adducts, 0.31 eV (33%) for 9 gas reactions that each exchange two to four F for Cl (half of it from InF₃ alone) and 0.33 eV (35%) for 4 reactions that form gaseous acetylacetonates. In the first two groups its values mostly lie above the enthalpies. On r²SCAN+rVV10's structures the four shares were 4, 8, 50 and 52% in HSE06-D3(BJ); 11, 10, 39 and 46% in rev-vdW-DF2; 43, 42, 41 and 53% in RPBE; 4, 5, 35 and 24% in ωB97M-V.", "Energies are electronic ones, extrapolated to no smearing, with no zero-point, thermal or entropy terms and no spin–orbit coupling. They hold for this slab and coverage, and the slab's size wasn't varied for this case.", "These are differences between minima. No barrier was calculated, nor any decomposition of the ligands, and each gas is the one written molecule, though some would condense or form larger ones."], "values": [{"quantity": "energy to take up the last ligand from its acid", "definition": "[the surface with 2 OH on its In atom and 2 F fewer] + H₂O → [the surface with 3 OH on its In atom and 3 F fewer] + HF", "eV": {"r²SCAN+rVV10": 0.12, "HSE06-D3(BJ)": 0.06, "rev-vdW-DF2": 0.05, "RPBE": 0.17, "ωB97M-V": 0.1}, "agreement": "The 4 methods with dispersion agree on the sign, and span 0.07 eV, or 58% of r²SCAN+rVV10's value. RPBE, without dispersion, has the same sign as r²SCAN+rVV10."}, {"quantity": "energy for the atom to leave with its ligands", "definition": "[the surface with 3 OH on its In atom and 3 F fewer] → [the surface without its In atom and 3 F] + In(OH)₃", "eV": {"r²SCAN+rVV10": 5.38, "HSE06-D3(BJ)": 4.96, "rev-vdW-DF2": 4.41, "RPBE": 2.66, "ωB97M-V": 5.23}, "agreement": "The 4 methods with dispersion agree on the sign, and span 0.97 eV, or 18% of r²SCAN+rVV10's value. RPBE, without dispersion, has the same sign as r²SCAN+rVV10."}, {"quantity": "energy for the atom to leave as its plain halide", "definition": "[the starting surface] → [the surface without its In atom and 3 F] + InF₃", "eV": {"r²SCAN+rVV10": 4.86, "HSE06-D3(BJ)": 4.41, "rev-vdW-DF2": 3.85, "RPBE": 2.49, "ωB97M-V": 4.68}, "agreement": "The 4 methods with dispersion agree on the sign, and span 1.01 eV, or 21% of r²SCAN+rVV10's value. RPBE, without dispersion, has the same sign as r²SCAN+rVV10."}, {"quantity": "energy of the whole removal from this site", "definition": "[the starting surface] + 3 H₂O → [the surface without its In atom and 3 F] + In(OH)₃ + 3 HF", "eV": {"r²SCAN+rVV10": 5.75, "HSE06-D3(BJ)": 5.21, "rev-vdW-DF2": 4.63, "RPBE": 3.39, "ωB97M-V": 5.52}, "agreement": "The 4 methods with dispersion agree on the sign, and span 1.12 eV, or 19% of r²SCAN+rVV10's value. RPBE, without dispersion, has the same sign as r²SCAN+rVV10."}, {"quantity": "energy of the whole removal from the bulk crystal", "definition": "[one In atom's share of the bulk crystal] + 3 H₂O → In(OH)₃ + 3 HF", "eV": {"r²SCAN+rVV10": 4.56, "HSE06-D3(BJ)": 4.13, "rev-vdW-DF2": 3.72, "RPBE": 2.84, "ωB97M-V": 4.36}, "agreement": "The 4 methods with dispersion agree on the sign, and span 0.84 eV, or 18% of r²SCAN+rVV10's value. RPBE, without dispersion, has the same sign as r²SCAN+rVV10."}], "notes": ["With 2 OH, 1 OH lies under the surface, and no way there was calculated. So that state's energy isn't that of binding on top.", "With 3 OH, 1 OH lies under the surface, and no way there was calculated. So that state's energy isn't that of binding on top."], "states": {"about": "All of these are r²SCAN+rVV10's, unless a key names another method. An atom's number is its place in the cell, and a bonded neighbour is any atom within about 1.3 times the sum of the covalent radii. A slab's gap and edges are those of the whole thin slab at its k-points, surface states and underside included, so they aren't the material's own. Where a molecule has no bound empty level, its LUMO is a state of its box. The dipole is the whole cell's, and is positive where its positive end is on top. Numbers differ from state to state. Positions are those of the reacting atom, its ligands and their bonded neighbours, or of the atoms around a vacancy, with the vacuum along +z.", "each": [{"state": "the starting surface", "formula": "In₂₄F₇₂", "bonded_neighbours_Å": {"In22": "F41 2.08, F42 2.08, F74 2.09, F86 2.09, F88 2.10, F91 2.13"}, "bonds_that_tie_it_to_the_surface_Å": {"In22": [2.08, 2.08, 2.09, 2.09, 2.1, 2.13]}, "bader_charges_e": {"In22": 2.23}, "gap_eV": {"r²SCAN+rVV10": 4.75, "HSE06-D3(BJ)": 6.19}, "band_edges_from_the_vacuum_eV": {"r²SCAN+rVV10": {"highest_filled": -9.62, "lowest_empty": -4.87}, "HSE06-D3(BJ)": {"highest_filled": -10.73, "lowest_empty": -4.55}}, "dipole_e_Å": -0.01, "positions_Å": "In22 2.01 -0.08 14.93; F41 0.46 1.10 15.64; F42 1.37 0.62 13.08; F74 3.32 1.38 15.64; F86 3.42 -1.03 13.72; F88 0.45 -1.48 14.90; F91 3.22 -1.28 16.20"}, {"state": "the surface with 2 OH on its In atom and 2 F fewer", "formula": "In₂₄H₂O₂F₇₀", "other_starts_relaxed_by_dft_lie_higher_by_eV": [0.01, 0.07], "bonded_neighbours_Å": {"In22": "F73 2.09, F85 2.12, F41 2.12, F89 2.20, O95 2.09, O97 2.11"}, "bonds_that_tie_it_to_the_surface_Å": {"In22": [2.09, 2.12, 2.12, 2.2]}, "ligands'_bonds_to_metal_atoms_Å": ["OH: O95–In8 2.10, O95–In22 2.09", "OH: O97–In22 2.11, O97–In23 2.12"], "rise_from_its_starting_place_Å": -0.03, "bader_charges_e": {"In22": 2.16, "O95": -1.25, "O97": -1.24, "sum over the ligands": -1.25}, "gap_eV": {"r²SCAN+rVV10": 3.68, "HSE06-D3(BJ)": 4.98}, "dipole_e_Å": 0.0}, {"state": "the surface with 3 OH on its In atom and 3 F fewer", "formula": "In₂₄H₃O₃F₆₉", "other_starts_relaxed_by_dft_lie_higher_by_eV": [0.0, 0.08, 0.13], "bonded_neighbours_Å": {"In22": "O94 2.09, O96 2.11, O98 2.12, F84 2.12, F41 2.13, F88 2.34"}, "bonds_that_tie_it_to_the_surface_Å": {"In22": [2.12, 2.13, 2.34]}, "ligands'_bonds_to_metal_atoms_Å": ["OH: O94–In8 2.10, O94–In22 2.09", "OH: O96–In22 2.11, O96–In23 2.13", "OH: O98–In20 2.10, O98–In22 2.12"], "rise_from_its_starting_place_Å": -0.04, "bader_charges_e": {"In22": 2.12, "O94": -1.25, "O96": -1.24, "O98": -1.21, "sum over the ligands": -1.85}, "gap_eV": {"r²SCAN+rVV10": 3.7, "HSE06-D3(BJ)": 5.0}, "band_edges_from_the_vacuum_eV": {"r²SCAN+rVV10": {"highest_filled": -8.42, "lowest_empty": -4.72}, "HSE06-D3(BJ)": {"highest_filled": -9.39, "lowest_empty": -4.39}}, "dipole_e_Å": 0.07, "positions_Å": "In8 1.23 0.00 11.11; In20 4.85 2.50 14.96; In22 1.99 0.00 14.90; In23 -1.31 -2.45 14.91; F41 0.35 1.11 15.68; F84 3.37 -1.09 13.71; F88 3.40 -1.30 16.24; O94 1.41 0.79 13.05; H95 1.37 1.75 13.02; O96 0.63 -1.60 15.13; H97 1.18 -2.37 15.38; O98 3.39 1.29 15.83; H99 3.84 0.65 16.41"}, {"state": "H₂O", "formula": "H₂O", "bonded_neighbours_Å": {"H1": "O2 0.96"}, "bader_charges_e": {"H1": 0.57, "O2": -1.14}}, {"state": "HF", "formula": "HF", "bonded_neighbours_Å": {"H1": "F2 0.92"}, "bader_charges_e": {"H1": 0.72, "F2": -0.72}}, {"state": "the surface without its In atom and 3 F", "formula": "In₂₃F₆₉", "other_starts_relaxed_by_dft_lie_higher_by_eV": [0.22, 0.49, 0.71, 0.75], "bonded_neighbours_Å": {"F41": "In21 2.05, In8 2.10", "In21": "F40 1.93, F34 2.05, F41 2.05, F81 2.09, F69 2.09", "F40": "In21 1.93", "F84": "In9 2.07, In23 2.17", "F72": "In20 2.10, In17 2.14", "In23": "F59 2.07, F75 2.09, F68 2.10, F87 2.10, F74 2.15, F84 2.17", "F87": "In23 2.10, In9 2.14", "In9": "F84 2.07, F77 2.09, F82 2.10, F88 2.10, F43 2.10, F87 2.14"}, "gap_eV": {"r²SCAN+rVV10": 3.93, "HSE06-D3(BJ)": 5.39}, "dipole_e_Å": -0.36, "positions_Å": "In9 -5.19 -0.58 14.92; In21 -0.12 1.24 14.42; In23 -7.16 -3.26 14.96; F40 -0.06 1.31 16.34; F41 1.30 0.51 13.12; F72 3.00 3.24 15.85; F84 -6.94 -1.30 14.07; F87 -6.02 -2.05 16.24"}, {"state": "In(OH)₃", "formula": "InH₃O₃", "other_starts_relaxed_by_dft_lie_higher_by_eV": [0.04], "bonded_neighbours_Å": {"In1": "O4 1.98, O6 1.98, O2 1.98"}, "bader_charges_e": {"In1": 1.81, "O2": -1.17, "O4": -1.17, "O6": -1.17}, "homo_lumo_gap_eV": {"r²SCAN+rVV10": 4.72, "HSE06-D3(BJ)": 5.88}, "positions_Å": "In1 7.71 8.13 8.47; O2 7.12 7.84 10.34; H3 6.37 8.40 10.56; O4 9.25 7.12 7.75; H5 9.62 6.52 8.40; O6 6.76 9.43 7.32; H7 7.14 9.49 6.44"}, {"state": "InF₃", "formula": "InF₃", "bonded_neighbours_Å": {"In1": "F4 1.92, F3 1.92, F2 1.92"}, "bader_charges_e": {"In1": 2.05, "F4": -0.68}}]}, "run_times": ["r²SCAN+rVV10 relaxation in our DFT code, with the learned potential PET-MAD choosing the steps, 18 runs (92 to 99 atoms): 27 to 159 s each on 16 vCPUs (AMD EPYC, AMD EPYC 9755, Intel Xeon).", "r²SCAN+rVV10 single point in our DFT code, with a search for lower electronic states, 18 runs (92 to 99 atoms): 34 to 272 s each on 16 vCPUs (AMD EPYC, AMD EPYC 9755, Intel Xeon).", "search for low forms with the learned potential PET-MAD and D3(BJ), 9 runs (92 to 99 atoms): 717 to 3,036 s each on 16 vCPUs (AMD EPYC, Intel Xeon).", "search for low forms with the learned potential PET-MAD and D3(BJ) (96 atoms): 1,426 s on 32 vCPUs (AMD EPYC).", "rev-vdW-DF2 single point in our DFT code, with a search for lower electronic states, 5 runs (92 to 99 atoms): 29 to 119 s each on 16 vCPUs (AMD EPYC, AMD EPYC 9755, Intel Xeon).", "RPBE single point in our DFT code, with a search for lower electronic states, 5 runs (92 to 99 atoms): 19 to 54 s each on 16 vCPUs (AMD EPYC, AMD EPYC 9755, Intel Xeon 6975P-C).", "HSE06-D3(BJ) single point in our DFT code, with a search for lower electronic states, 2 runs (92 to 96 atoms): 15 s each on one H200.", "ωB97M-V single point in our DFT code, with a search for lower electronic states, 2 runs (92 to 96 atoms): 20 to 52 s each on one H200.", "HSE06-D3(BJ) single point in our DFT code, with a search for lower electronic states (98 atoms): 222 s on 16 vCPUs (Intel Xeon).", "ωB97M-V single point in our DFT code, with a search for lower electronic states (98 atoms): 1,433 s on 16 vCPUs (Intel Xeon).", "HSE06-D3(BJ) single point in our DFT code, with a search for lower electronic states, 2 runs (92 to 99 atoms): 12 to 16 s each on one H100.", "ωB97M-V single point in our DFT code, with a search for lower electronic states, 2 runs (92 to 99 atoms): 25 to 27 s each on one H100.", "search for a molecule's low forms with the learned potential OrbMol-v2, 4 runs (2 to 7 atoms): 8 to 21 s each on 8 vCPUs (AMD EPYC).", "r²SCAN+rVV10 relaxation of a molecule in our DFT code, with the learned potential OrbMol-v2 choosing the steps, 5 runs (2 to 7 atoms): 12 to 21 s each on 16 vCPUs (AMD EPYC).", "r²SCAN+rVV10 single point of a molecule in our DFT code, with a search for lower electronic states, 5 runs (2 to 7 atoms): 32 to 113 s each on 8 vCPUs (AMD EPYC, Intel Xeon).", "rev-vdW-DF2 single point of a molecule in our DFT code, with a search for lower electronic states, 4 runs (2 to 7 atoms): 18 to 81 s each on 8 vCPUs (AMD EPYC, Intel Xeon).", "RPBE single point of a molecule in our DFT code, with a search for lower electronic states, 4 runs (2 to 7 atoms): 9 to 20 s each on 8 vCPUs (AMD EPYC, AMD EPYC 9755).", "HSE06-D3(BJ) single point of a molecule in our DFT code, with a search for lower electronic states, 4 runs (2 to 7 atoms): 19 to 46 s each on 8 vCPUs (AMD EPYC, AMD EPYC 9755).", "ωB97M-V single point of a molecule in our DFT code, with a search for lower electronic states, 3 runs (2 to 4 atoms): 58 to 66 s each on 8 vCPUs (AMD EPYC).", "a run of our DFT code that needed more memory (7 atoms): 202 s on 8 vCPUs (Intel Xeon).", "ωB97M-V single point of a molecule in our DFT code, with a search for lower electronic states (7 atoms): 104 s on 16 vCPUs (Intel Xeon 6975P-C).", "r²SCAN+rVV10 single point of the bulk crystal in our DFT code, with a search for lower electronic states (8 atoms): 4 s on 16 vCPUs (AMD EPYC).", "rev-vdW-DF2 single point of the bulk crystal in our DFT code, with a search for lower electronic states (8 atoms): 5 s on 16 vCPUs (AMD EPYC).", "RPBE single point of the bulk crystal in our DFT code, with a search for lower electronic states (8 atoms): 4 s on 16 vCPUs (AMD EPYC).", "HSE06-D3(BJ) single point of the bulk crystal in our DFT code, with a search for lower electronic states (8 atoms): 83 s on 16 vCPUs (AMD EPYC).", "ωB97M-V single point of the bulk crystal in our DFT code, with a search for lower electronic states (8 atoms): 22 s on one H200."]}